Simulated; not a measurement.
{"formula": "C2H4ClF6OSb", "space_group": "P2_1/c", "property": "orbital make-up of the electronic states", "method": {"name": "r²SCAN+rVV10, with Löwdin's projections of the states", "program": "our DFT code", "known_error": "In our tests on 61 crystals, our DFT code and VASP agreed within 0.05 eV on a centre and 1 point on a share nine times in ten, but another choice of orbitals often changes a share by 10 to 60% of itself, and typically moves a centre by 0.1 eV, or by 0.3 for an early metal's d and 0.7 for a metal's p."}, "notes": ["Our DFT code projects the states on free atoms' orbitals, made orthogonal by Löwdin's method, and our own script averages over energy, so counts and shares are approximate.", "A shell's centre is the mean energy of the middle 80% of its filled states, over all its element's atoms, and its marks are the means around their 10% and 90% points. Its count includes its share of the bonds, so a formally empty shell has one too.", "Energies are from the valence-band top, and states are counted down to −12 eV, or −17 for Sb 5s. A shell may have gaps between its marks, so its centre is a mean and needn't be a level. Weight in a distant band can pull a mark far out, and the centre too.", "The shares of the highest filled and the lowest empty state are means over any states that are degenerate with them. Those within 0.3 eV can differ, since a flatter band nearby can outweigh that state.", "The rest of the states lies in shells that aren't named, such as most elements' outer s, or in no orbital, as between the atoms.", "These states are calculated without spin–orbit coupling, which would split Sb 5p.", "The remaining notes are on the crystal's structure and ground state.", "In a crystal of molecules, the gap in r²SCAN+rVV10 was typically 35 to 45% narrower than by G₀W₀ in our tests."], "caution": "Some of these results are doubtful; see the notes after them.", "structure": {"cell": {"a": 5.937, "b": 11.634, "c": 10.724, "beta": 92.86}, "sites": [["Sb", "4e", 0.1666, 0.1911, 0.0887], ["H", "4e", 0.1872, 0.6501, 0.7018], ["H", "4e", 0.3631, 0.5703, 0.6012], ["H", "4e", 0.2805, 0.4927, 0.2978], ["H", "4e", 0.4661, 0.7019, 0.6721], ["C", "4e", 0.358, 0.6274, 0.681], ["C", "4e", 0.3748, 0.0097, 0.7135], ["O", "4e", 0.4442, 0.5636, 0.7937], ["Cl", "4e", 0.2741, 0.5625, 0.0904], ["F", "4e", 0.0543, 0.0826, 0.2009], ["F", "4e", 0.1296, 0.7249, 0.4725], ["F", "4e", 0.1429, 0.191, 0.7109], ["F", "4e", 0.1979, 0.0741, 0.9677], ["F", "4e", 0.2861, 0.1997, 0.4799], ["F", "4e", 0.4624, 0.1571, 0.1552]], "relaxed_in": "r²SCAN+rVV10", "starting_structure": "a measured one from the Crystallography Open Database"}, "values": {"filled_shells": {"Sb 5s": {"electrons_per_atom": 0.6, "centre_eV": -7.14, "lower_mark_eV": -7.2, "upper_mark_eV": -7.1}, "Sb 5p": {"electrons_per_atom": 0.8, "centre_eV": -4.01, "lower_mark_eV": -4.2, "upper_mark_eV": -2.8}, "H 1s": {"electrons_per_atom": 0.7, "centre_eV": -4.48, "lower_mark_eV": -10.4, "upper_mark_eV": -0.9}, "C 2p": {"electrons_per_atom": 2.6, "centre_eV": -3.84, "lower_mark_eV": -7.2, "upper_mark_eV": -1.0}, "O 2p": {"electrons_per_atom": 4.4, "centre_eV": -4.48, "lower_mark_eV": -10.7, "upper_mark_eV": -0.7}, "Cl 3p": {"electrons_per_atom": 4.8, "centre_eV": -1.59, "lower_mark_eV": -5.8, "upper_mark_eV": -0.1}, "F 2p": {"electrons_per_atom": 5.6, "centre_eV": -1.91, "lower_mark_eV": -4.3, "upper_mark_eV": -0.9}}, "shares_within_0.3_eV_of_the_valence_band_top_percent": {"Cl 3p": 79, "F 2p": 9, "O 2p": 5, "H 1s": 4, "C 2p": 2, "the rest": 1}, "shares_within_0.3_eV_of_the_conduction_band_bottom_percent": {"C 2p": 58, "O 2p": 19, "Cl 3p": 12, "F 2p": 2, "H 1s": 1, "Sb 5s": 1, "the rest": 5}, "shares_of_the_highest_filled_state_percent": {"Cl 3p": 77, "F 2p": 11, "O 2p": 5, "H 1s": 4, "C 2p": 2, "the rest": 1}, "shares_of_the_lowest_empty_state_percent": {"C 2p": 59, "O 2p": 20, "Cl 3p": 11, "H 1s": 2, "F 2p": 2, "Sb 5p": 1, "the rest": 5}}, "ground_state": {"method": "r²SCAN+rVV10", "program": "our DFT code", "energy_above_hull_meV_per_atom": 187, "magnetic_order": "none"}, "notes_on_the_results": {"notes": ["What a shell has below the lowest energy that is counted, as in the 2s bands of N, O and F, is left out, so its count can be short. That limit may run through a band here, so the marks and centres of H 1s and O 2p may depend on it.", "The remaining notes are on the crystal's structure and ground state.", "Its volume ends 6% smaller than in the measured structure from which it began. The calculation leaves out thermal and zero-point expansion."]}, "run_times": {"this_property": ["Our DFT code, r²SCAN+rVV10 single point with density of states (60 atoms, 45 k-points, 300-point k-mesh for the density of states): 4.2 min on 16 vCPUs (Intel Xeon)."]}}